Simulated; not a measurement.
{"formula": "UPo3", "space_group": "P2_1/m", "property": "Bader charges", "method": {"name": "r²SCAN+rVV10, with Bader's analysis of the density", "program": "our DFT code", "known_error": "In our tests on over 100 crystals, our DFT code's and VASP's mean charges of an element differed by 0.01 e in the median, and by about 0.3 e at most, in perchlorates, where our DFT code's match a calculation with all the electrons."}, "notes": ["Sites are numbered by element in the order of the structure's list, and are given only where an element's atoms differ by 0.05 e or more.", "A Bader charge is not an oxidation state: in a salt it's usually smaller, and in an alloy it also counts how the atoms share the space.", "Our own script averages the atoms' charges, and gives any maximum of the density on a bond between two like atoms of a non-metal or metalloid to those atoms.", "The values leave out spin–orbit coupling.", "The remaining notes are on the crystal's structure and ground state.", "One compound that might be among its lowest competing phases, U₁₁Po₂₀ (structure by analogy, space group P4, with 31 atoms in its primitive cell), went uncalculated, so the energy above the hull may be too low.", "Nearly all the compounds of Po from which the hull is built are copies of like elements' compounds, so a missing competing phase is likelier than usual.", "A partly filled 5f shell has several states in r²SCAN, and a calculation can end in one that is up to 0.1 eV per atom above the lowest, with another gap and another ranking of the magnetic orders. In our tests, r²SCAN's volumes for metals with moments on uranium ran from 4% too small to 7% too large.", "Without spin–orbit coupling, the gap in r²SCAN+rVV10 of a compound of Pb, Bi or Po can be far wider than the real one, as it is in PbTe and Bi₂Te₃.", "r²SCAN+rVV10 can choose the wrong magnetic order, or give one to a crystal that really has none."], "caution": "The crystal's structure or ground state is in some doubt; see the notes after the results.", "values": {"mean_charges_e": {"U": 1.6, "Po": -0.53}, "charges_of_unlike_sites_e": {"Po1": -0.38, "Po2": -0.38, "Po3": -0.84}, "mean_basin_volumes_Å3": {"U": 23.3, "Po": 40.7}}, "structure": {"cell": {"a": 6.386, "b": 4.319, "c": 10.656, "beta": 98.09}, "sites": [["U", "2e", 0.2193, 0.25, 0.3434], ["Po", "2e", 0.0607, 0.25, 0.8291], ["Po", "2e", 0.6049, 0.25, 0.8445], ["Po", "2e", 0.7352, 0.25, 0.4316]], "relaxed_in": "r²SCAN+rVV10", "starting_structure": "a guess, made by putting other elements into another crystal's structure, with its cell estimated from like compounds, by learned potentials and a fit to DFT's volumes"}, "ground_state": {"method": "r²SCAN+rVV10", "program": "our DFT code", "energy_above_hull_meV_per_atom": 80, "magnetic_order": "antiferromagnetic"}, "notes_on_the_results": {"notes": ["The remaining notes are on the crystal's structure and ground state.", "The crystal lies 80 meV per atom above another structure of this formula, one built by analogy with a form of UTe₃, in space group Cmcm.", "The ground state's moments on uranium are the spins alone, without the orbital moments that spin–orbit coupling brings. The real moments on uranium, and their order, may be quite different, and in many such metals they vanish."]}, "run_times": {"this_property": ["Our DFT code, r²SCAN+rVV10 single point with Bader charges, with its SCF unconverged (16 atoms, 168 k-points, spin-polarised): 12 min on 16 vCPUs (Intel Xeon).", "Our DFT code, r²SCAN+rVV10 single point with Bader charges (16 atoms, 168 k-points, spin-polarised): 21 min on 32 vCPUs (Intel Xeon).", "Together these used 14 vCPU-hours."]}}